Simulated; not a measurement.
{"formula": "ScF3", "space_group": "Pm-3m", "property": "point defect", "of": {"defect": "Zr on Sc's site"}, "method": {"name": "HSE06 supercell at one k-point, with the atoms held where r²SCAN left them after a search in PBEsol, and corrected for its size", "program": "VASP 6.6.1, with our DFT code for the band gap and the permittivities, and pydefect 0.10.1 for the correction"}, "notes": ["Charges from +1 to −1 were calculated, in a supercell of 48 atoms whose images lie 9.9 Å apart. There, at one mean-value k-point, away from Γ, VASP relaxed ten defect structures with PBEsol, and then, with r²SCAN, the best at each charge that the defect held. A relaxation stops, often at its first step in the second functional, once it is predicted to gain under 4 meV more in the first or 8 meV in the second, and that gain is counted. One that runs out of steps may have up to 50 meV left. The size correction (after Kumagai and Oba) uses a static permittivity of 7.4.", "Only the nearest neighbours are listed, so longer bonds may be left out.", "The remaining notes are on the crystal's structure and ground state.", "The gap of a halide in r²SCAN is typically 25 to 35% too narrow, by our tests."], "caution": "Some of these results are doubtful; see the notes after them.", "structure": {"cell": {"a": 4.03}, "sites": [["Sc", "1a", 0, 0, 0], ["F", "3d", 0.5, 0, 0]], "relaxed_in": "r²SCAN", "starting_structure": "a calculated one from the Materials Project"}, "values": {"host_band_gap_eV": 8.8, "stable_charges": [1, 0], "transition_levels": [{"charges": "+1/0", "above_valence_band_eV": 7.81, "below_conduction_band_eV": 0.98}]}, "ground_state": {"method": "r²SCAN", "program": "our DFT code", "energy_above_hull_meV_per_atom": 0, "magnetic_order": "none"}, "notes_on_the_results": {"notes": ["VASP then ran HSE06 on two of the defect's structures and on the perfect cell, with the atoms held. Those are the states that were stable in r²SCAN or might become so, with any other spin that lay lowest in PBEsol but that neither of the two could hold, and the hybrid hasn't tested any other charge. The valence-band top is the perfect cell's highest level, moved by r²SCAN's step from its k-point to the true top, and the gap of 8.8 eV is HSE06's by our DFT code.", "As the Fermi level rises through the gap, the defect's charge goes from +1 to 0. (+1/0) lies 7.81 eV above the valence-band top and 0.98 eV below the conduction-band bottom. No negative state was found to be stable in the gap.", "Counting from the valence-band top, the study from r²SCAN's energies, in the same gap, has (+1/0) at 7.68 eV.", "At a charge of +1, it has 6 F at 2.01 Å, where Sc had 6 F at 2.02 Å. At a charge of 0, with one unpaired electron and 85% of the atoms' spin on one Zr, it has 6 F at 2.06 Å, where Sc had 6 F at 2.02 Å.", "Where Zr has a partly filled d or f shell, its levels are less sure, since its structures and spins come from semilocal functionals, and a hybrid too can misplace such a shell. At a charge of −1 the extra electrons spread widely from each of the search's usual starting structures that settled in PBEsol, whose conduction band lies too low. So three distorted starting structures were relaxed again at a k-point where that band lies 0.07 eV higher. None gave a settled structure with those electrons localised in the gap. A DX centre isn't ruled out.", "HSE06 often makes so wide a gap too narrow, by a few tenths of an eV or, in the widest, by over 2 eV, so levels may lie further from one edge or both than is given, and one just inside the true gap may be missed.", "The remaining notes are on the crystal's structure and ground state.", "The crystal's relaxation began in space group R32 with 4 atoms in the primitive cell, and ended within 0.03 Å of the higher symmetry of space group Pm-3m."], "on_the_method": {"known_error": "Twenty donors' levels were 0.13 eV from measured ones on average, but the eight deeper than 0.1 eV were 0.3 off and the worst 1.2."}}, "run_times": {"this_property": ["Our DFT code, r²SCAN single point (4 atoms, 128 k-points): 5 s on 4 vCPUs (AMD EPYC).", "Our DFT code, HSE06 single point with band energies (4 atoms, 5×5×5 k-mesh, bands at 1 k-point): 17 s on 16 vCPUs (AMD EPYC).", "Our DFT code, r²SCAN single point with band energies (4 atoms, 7×7×7 k-mesh, bands at 4 k-points): 3 s on 4 vCPUs (AMD EPYC).", "Our DFT code, r²SCAN DFPT Γ-point phonons, permittivity and Born charges with their ground state (4 atoms, 128 k-points, further k-points of its own for the field's response): 9 s on 4 vCPUs (AMD EPYC).", "pydefect, finite-size charge corrections, 11 runs: 2 to 3 s each on 4 vCPUs (AMD EPYC), summing to 27 s.", "Its runs, timed or not, include those on the perfect crystal, and the semilocal search for the defect's structures."]}}